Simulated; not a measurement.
{"step": "CH3N(CH3)CHCH2* → N(CH3)2* + CH2CH*", "face": "NiSi(010)", "about": "Part of a network of reactions for the thermal atomic layer deposition of NiSi on itself. The slab was cut from the crystal at rev-vdW-DF2's lattice (a = 5.156, b = 3.364, c = 5.600 Å), and is 6.7 Å thick, with its lowest 40% of atoms held and Ni and Si outermost. In rev-vdW-DF2 its surface energy is 16% above that of the lowest face that was tried, (111), at chemical potentials midway between those of the film's equilibria with its two neighbouring solids. In rev-vdW-DF2's tests of this slab with Cl, CO and an adatom, a finer k-mesh than the energies' moved an energy of adsorption by up to 0.01 eV (0.9%), a wider cell (where the site was the same) by 0.05 eV (3.9%), and more held layers by 0.03 eV (2.3%), where the percentages are of those energies' mean size. Large adsorbates in the wide cell also shift the top atoms sideways, by up to 0.5 Å, which those tests don't cover. ", "method": "Plane-wave PAW DFT in our DFT code. rev-vdW-DF2 made the structures and vibrations, from starts that learned potentials proposed, and r²SCAN+rVV10, optB88-vdW and RPBE are single points on those structures. optB88-vdW is close kin to rev-vdW-DF2, so their agreement shows little, and RPBE has no dispersion, so it binds large fragments too weakly. A star marks what is adsorbed. Each fragment is alone in its cell on a clean face, where a film that grows is crowded and rough. Energies are electronic, with no zero-point energy unless they say so. The slab is Ni40Si40, with its lowest 32 atoms held, in a cell of 1.16 nm² by 25 Å, with a dipole correction. Its k-mesh is 2×2 shifted for structures and 3×3 shifted for energies, which are extrapolated from a Gaussian smearing of 0.2 eV. Each energy had a search for lower electronic states. rev-vdW-DF2's also tested for a magnet, and the other methods have spin only where it found one. Wavenumbers are with the slab held still, so by the reduced mass the stretch of a bond to one of its atoms is too low, by up to about half where that atom is much the lighter. Reactants and products are each at their lowest found, and apart, from runs that aren't among those timed here. Free molecules and solids were relaxed in rev-vdW-DF2 too, in cells and meshes of their own, and each method has one cutoff for them and the slab. Atoms count as bonded within 1.22 times the sum of their covalent radii plus 0.1 Å, and hollows of different stacking aren't told apart.", "search": "The learned potential PET-MAD began 18 scans and 40 guesses with the bonds half made, and refined the lowest, which it also tried at 24 other places. Another learned potential climbed from 32 copies of the lowest tops. DFT tried 3 of the lowest paths, and a lower one may exist. Moves between sites and conformers are taken to be faster than the step. One calculator jumped between all these structures, which is the likely cause of any warning on its trajectory's energy.", "known_errors": ["Against 15 barriers of small molecules on Ru, Rh, Ir and NiAl, derived from measurements (three are those of functionals that match molecular beams, one of them RPBE), the mean absolute error was 0.41 eV (46% of the mean size) in rev-vdW-DF2, 0.50 (55%) in r²SCAN+rVV10, 0.35 (39%) in optB88-vdW and 0.16 (18%) in RPBE. On average rev-vdW-DF2 put the 7 from the gas 0.56 eV (77%) too low, the 5 splittings on the surface 0.29 eV (31%) too low and the 3 recombinations 0.28 eV (22%) too high. In rev-vdW-DF2, 29 differences between them of over 0.2 eV (0.87 on average) were 58% off, and 86% had the right sign. So rev-vdW-DF2 missed our pass mark (0.2 eV and 25%, with differences under 50% off and 85% right in sign). RPBE met it. Trends between faces are barely tested. No measured case had a halogen, a precursor or a large ligand, or was on Mo or a silicide.", "A random 162 steps were searched again on PET-MAD alone, about three times as hard and from another seed. In rev-vdW-DF2 its top was over 0.1 eV lower (about 14% of a typical barrier) in 24, and that much higher in 11. Only 10 of the lower ones were converged saddles that lead to the products, and those were at most 0.5 eV lower.", "As a test of the program alone, VASP made r²SCAN+rVV10 single points on the same structures for 1099 steps of smaller fragments without spin. Its barriers differed from our DFT code's by a mean 0.004 eV (0.6% of their mean size), and by at most 0.03."], "outcome": "The top is a saddle that was converged on DFT's forces, with a negative curvature along its mode. DFT relaxations from its two sides gave the structures before and after it. Those could stop at 0.05 eV/Å, so either may be a shelf and no true minimum.", "top_above_the_reactants_eV": {"rev-vdW-DF2": 0.9, "r²SCAN+rVV10": 0.91, "optB88-vdW": 0.87, "RPBE": 0.99, "range": "0.12 eV, 13% of their mean size (0.04 eV without RPBE)"}, "top_above_the_free_molecule_eV": {"rev-vdW-DF2": -1.15, "r²SCAN+rVV10": -1.56, "optB88-vdW": -1.16, "RPBE": 0.27, "range": "1.83 eV, 177% of their mean size (0.41 eV without RPBE)", "signs": "differ, but only by RPBE's"}, "reaction_energy_eV": {"rev-vdW-DF2": -0.35, "r²SCAN+rVV10": -0.45, "optB88-vdW": -0.34, "RPBE": -0.27, "range": "0.18 eV, 51% of their mean size (0.11 eV without RPBE)", "signs": "agree"}, "rates": {"about": "By transition-state theory, at kT/h over the highest in free energy of the top and the two sides, with no tunnelling, diffusion or count of equivalent paths. Where two fragments meet, a constant is per site, and is to be multiplied by both coverages. The adsorbate's atoms vibrate harmonically on a rigid slab, with imaginary modes and those under 50 cm⁻¹ raised to that, which understates the entropy of what is loosely bound.", "°C": [200, 300, 400], "forward": {"rev-vdW-DF2_zero_point_change_to_the_top_eV": -0.17, "rev-vdW-DF2_prefactor_over_the_top_at_300_°C_per_s": "2.6e+13", "log10_rate_constant_per_s": {"rev-vdW-DF2": [5.5, 6.9, 8.0], "r²SCAN+rVV10": [5.3, 6.8, 7.9], "optB88-vdW": [5.8, 7.2, 8.2], "RPBE": [4.5, 6.1, 7.3], "range": [1.3, 1.1, 0.9], "range_without_RPBE": [0.5, 0.4, 0.3]}}, "backward": {"rev-vdW-DF2_zero_point_change_to_the_top_eV": -0.03, "rev-vdW-DF2_prefactor_over_the_top_at_300_°C_per_s": "6.5e+12", "log10_rate_constant_per_s": {"rev-vdW-DF2": [-0.1, 2.1, 3.7], "r²SCAN+rVV10": [-1.4, 1.1, 2.9], "optB88-vdW": [0.2, 2.4, 4.0], "RPBE": [-0.2, 2.0, 3.7], "range": [1.6, 1.3, 1.1], "range_without_RPBE": [1.6, 1.3, 1.1]}}, "from_the_gas": {"about": "Of an ideal gas that is trapped at every collision, and then either leaves or takes this step, on 15 sites a nm².", "collisions_per_site_and_s_at_10_Pa": [9600.0, 8700.0, 8000.0], "log10_chance_per_collision": {"rev-vdW-DF2": [0.0, 0.0, 0.0], "r²SCAN+rVV10": [0.0, 0.0, 0.0], "optB88-vdW": [0.0, 0.0, 0.0], "RPBE": [-8.0, -7.6, -7.2], "range": [8.0, 7.6, 7.2], "range_without_RPBE": [0.0, 0.0, 0.0]}}}, "in_rev-vdW-DF2": {"apart": {"CH3N(CH3)CHCH2*": "C to 1 Si (×2); N to 1 Ni", "N(CH3)2*": "N to 2 Si", "CH2CH*": "C to 1 Ni and 2 Si; C to 1 Si"}, "along_the_path": {"before": {"eV_against_the_top_on_the_structures_mesh": -0.59, "parting_C4–N6_Å": 1.55, "bonded": "C to 1 Si (×2); N to 1 Si"}, "top": {"eV_against_the_top_on_the_structures_mesh": 0.0, "parting_C4–N6_Å": 2.29, "bonded": "C to 1 Si (×2); H to 1 Ni; N to 1 Si"}, "after": {"eV_against_the_top_on_the_structures_mesh": -0.72, "parting_C4–N6_Å": 3.87, "bonded": "C to 1 Si; C to 1 Ni and 1 Si; N to 1 Si"}}, "at_the_top": {"bonds_to_the_slab_Å": {"C1–Si(s)": [2.03], "H2–Ni(s)": [1.79], "C4–Si(s)": [1.87], "N6–Si(s)": [1.86]}, "own_bonds_Å": {"C1–H2": 1.16, "C1–C4": 1.46, "N6–C7": 1.47, "N6–C11": 1.46}, "bader_charge_e": -1.57, "bader_charges_e": {"C1": -0.51, "C4": -0.61, "N6": -1.23, "C7": 0.3, "C11": 0.31}, "work_function_eV": {"clean": 5.01, "with_it": 3.99}, "d_band_centre_of_the_bonded_atoms_when_clean_eV": -1.77, "largest_move_of_a_slab_atom_Å": 0.18, "wavenumbers_cm-1": "246i 105 127 170 188 226 241 266 281 335 342 404 481 571 678 813 884 961 1011 1059 1069 1094 1109 1119 1191 1209 1369 1385 1390 1394 1418 1426 1440 2329 2812 2899 2914 2955 2963 2971 2994 2999", "structure_Å": "C1 0.00 0.00 1.64; H2 0.98 0.60 1.53; H3 0.14 -0.51 2.61; C4 -1.13 0.92 1.56; H5 -1.75 0.99 2.47; N6 -0.39 3.07 1.80; C7 0.69 3.01 2.79; H8 1.60 2.59 2.34; H9 0.94 4.02 3.16; H10 0.38 2.39 3.64; C11 -1.59 3.67 2.39; H12 -1.46 4.75 2.57; H13 -2.46 3.55 1.71; H14 -1.83 3.17 3.35; Si(s) 0.13 -1.23 0.04; Ni(s) 1.68 0.41 -0.10; Si(s) -2.01 1.26 -0.05; Si(s) 0.15 3.68 0.12"}}, "notes": ["No barrier was sought between the gas and its adsorbed state."], "run_times": ["a search for a fragment's poses with the learned potential PET-MAD (94 atoms): 642 s on 16 vCPUs (Intel Xeon).", "a search for a step's saddles with the learned potential PET-MAD (94 atoms): 1,008 s on 16 vCPUs (AMD EPYC).", "rev-vdW-DF2 search for a saddle and its ends in our DFT code, with the learned potential PET-MAD choosing the steps (94 atoms): 2,924 s on 16 vCPUs (Intel Xeon).", "rev-vdW-DF2 relaxation of a slab in our DFT code (80 atoms): 40 s on 16 vCPUs (Intel Xeon).", "rev-vdW-DF2 single point on a slab in our DFT code, with a search for lower electronic states, 3 runs (80 to 94 atoms): 38 to 545 s each on 16 vCPUs (AMD EPYC, Intel Xeon).", "r²SCAN+rVV10 single point on a slab in our DFT code, with a search for lower electronic states, 2 runs (80 to 94 atoms): 314 to 477 s each on 16 vCPUs (Intel Xeon).", "optB88-vdW single point on a slab in our DFT code, with a search for lower electronic states, 2 runs (80 to 94 atoms): 35 to 61 s each on 16 vCPUs (AMD EPYC).", "RPBE single point on a slab in our DFT code, with a search for lower electronic states, 2 runs (80 to 94 atoms): 28 to 226 s each on 16 vCPUs (AMD EPYC, Intel Xeon).", "searches for saddles and their ends with a learned potential, and not DFT (94 atoms): 22 s on one shared H100.", "rev-vdW-DF2 force constants of an adsorbate by finite differences in our DFT code, 3 runs (94 atoms): 513 to 1,464 s each on 16 vCPUs (AMD EPYC, Intel Xeon)."]}